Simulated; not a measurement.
{"formula": "Y3Mg3Rh2Cu", "space_group": "P-62m", "property": "orbital make-up of the electronic states", "method": {"name": "r²SCAN, with Löwdin's projections of the states", "program": "our DFT code", "known_error": "In our tests on 61 crystals, our DFT code and VASP agreed within 0.05 eV on a centre and 1 point on a share nine times in ten, but another choice of orbitals often changes a share by 10 to 60% of itself, and typically moves a centre by 0.1 eV, or by 0.3 for an early metal's d and 0.7 for a metal's p."}, "notes": ["Our DFT code projects the states on free atoms' orbitals, made orthogonal by Löwdin's method, and our own script averages over energy, so counts and shares are approximate.", "A shell's centre is the mean energy of the middle 80% of its filled states, over all its element's atoms, and its marks are the means around their 10% and 90% points. Its count includes its share of the bonds, so a formally empty shell has one too.", "Energies are from the Fermi level, and states are counted down to −12 eV, or −17 for Y 4d. A shell may have gaps between its marks, so its centre is a mean and needn't be a level. Weight in a distant band can pull a mark far out, and the centre too.", "Densities of states are of both spins, and are converged to about 5%, except beside narrow peaks and in dips. Those at the Fermi level are averaged over about 0.1 eV, so beside a steep edge they take in its tail.", "The rest of the states lies in shells that aren't named, such as most elements' outer s, or in no orbital, as between the atoms. Most metals' empty p shells aren't projected on, so their neighbours' counts and shares take in part of that weight.", "The d shell of Y is wide enough to take in part of the neighbours' states, so its weight in the filled states and at the Fermi level can be too high."], "structure": {"cell": {"a": 7.372, "c": 3.961}, "sites": [["Y", "3f", 0.4166, 0, 0], ["Mg", "3g", 0.7553, 0, 0.5], ["Rh", "2d", "1/3", "2/3", 0.5], ["Cu", "1a", 0, 0, 0]], "relaxed_in": "r²SCAN", "starting_structure": "a calculated one from the Open Quantum Materials Database"}, "values": {"filled_shells": {"Y 4d": {"electrons_per_atom": 2.2, "centre_eV": -2.08, "lower_mark_eV": -3.7, "upper_mark_eV": -0.3}, "Rh 4d": {"electrons_per_atom": 8.6, "centre_eV": -2.32, "lower_mark_eV": -3.1, "upper_mark_eV": -1.4}, "Cu 3d": {"electrons_per_atom": 9.8, "centre_eV": -3.31, "lower_mark_eV": -3.7, "upper_mark_eV": -2.9}}, "states_at_the_fermi_level_per_eV_per_atom": 0.65, "mean_states_per_eV_per_atom_in_ranges_from_the_fermi_level": {"−1.5 to 0 eV": 0.49, "−0.3 to 0 eV": 0.64, "0 to 0.3 eV": 0.67, "0 to 1.5 eV": 0.62}, "shares_at_the_fermi_level_percent": {"Y 4d": 50, "Rh 4d": 11, "Cu 3d": 1, "the rest": 37}, "states_at_the_fermi_level_per_eV_per_atom_of_its_element": {"Y 4d": 0.99, "Rh 4d": 0.32, "Cu 3d": 0.083}}, "ground_state": {"method": "r²SCAN", "program": "our DFT code", "energy_above_hull_meV_per_atom": 4, "magnetic_order": "none"}, "notes_on_the_results": {"notes": ["Within 1.5 eV of the Fermi level the density of states, per eV and atom and averaged over about 0.1 eV, is highest (0.70) at +0.95 eV. Within 1.5 eV of the Fermi level it is lowest (0.21) at −0.65 eV."]}, "run_times": {"this_property": ["Our DFT code, r²SCAN single point with density of states (9 atoms, 324 k-points, 2,057-point k-mesh for the density of states): 20 s on 16 vCPUs (AMD EPYC)."]}}